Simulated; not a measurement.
{"formula": "YPt2ZnGa", "space_group": "I-4m2", "property": "electric field gradients and quadrupole couplings", "method": {"name": "r²SCAN", "program": "dft", "known_error": "These runs use's own PAW data, which differ from the ground state's."}, "notes": ["The gradients are for atoms at rest. Vzz is the tensor's principal value of largest size. A coupling is the size of eQVzz/h, for the isotope's tabulated quadrupole moment Q (Stone, IAEA, INDC(NDS)-0833, 2021).", "Spin–orbit coupling is left out, which can move the gradients at and beside Pt. In our tests it moved some heavy elements' by next to nothing, and Bi's in Bi₂Se₃ by over half.", "We haven't compared a gradient at Pt with measurement, so the known error doesn't cover it."], "caution": "Some of these results are doubtful; see the notes after them.", "structure": {"cell": {"a": 3.888, "c": 12.091}, "sites": [["Y", "2a", 0, 0, 0], ["Pt", "4e", 0, 0, 0.3888], ["Zn", "2c", 0, 0.5, 0.25], ["Ga", "2d", 0, 0.5, 0.75]], "relaxed_in": "r²SCAN", "starting_structure": "a calculated one from the Alexandria database"}, "values": {"sites": {"Y": {"Vzz_1e21_V_per_m2": 9.9, "asymmetry": 0.0}, "Pt": {"Vzz_1e21_V_per_m2": -25.0, "asymmetry": 0.12, "Vzz_axis": "along c (towards a neighbouring Pt)"}, "Zn": {"Vzz_1e21_V_per_m2": -1.83, "asymmetry": 0.0, "isotope": "67Zn", "quadrupole_coupling_size_MHz": 5.4, "highest_NQR_line_MHz": 1.62}, "Ga": {"Vzz_1e21_V_per_m2": -2.86, "asymmetry": 0.0, "isotope": "69Ga", "quadrupole_coupling_size_MHz": 11.8, "highest_NQR_line_MHz": 5.9}}}, "ground_state": {"method": "r²SCAN", "program": "dft", "energy_above_hull_meV_per_atom": 41, "magnetic_order": "none"}, "notes_on_the_results": {"notes": ["By Löwdin's projections in the DFT code, Pt's d orbitals hold 9.12 electrons, and dxy + dx²−y² − (dxz + dyz)/2 − dz² is +0.06, with z along the axis of Vzz. These counts move charge from anions to cations, so they compare only between sites with like neighbours, and to about 0.03 electron. A positive imbalance makes Vzz more positive, but uneven p orbitals, which aren't counted, often outweigh it.", "The gradient at Pt is what is left of large parts that cancel.", "At Y, Zn and Ga, a coarser mesh of k-points may change the gradient by up to a quarter, or by 0.04 × 10²¹ V/m² where it is small."]}, "run_times": {"this_property": ["r²SCAN single point with electric field gradients (5 atoms, 4,608 k-points): 23 s on 4 vCPUs (Intel Xeon).", "r²SCAN single point with electric field gradients on a coarser k-mesh as a check (5 atoms, 2,048 k-points): 26 s on 4 vCPUs (Intel Xeon).", "r²SCAN single point (5 atoms, 972 k-points): 24 s on 4 vCPUs (AMD EPYC).", "Together these used 4.9 vCPU-minutes."]}}